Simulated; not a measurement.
{"formula": "Ga3AlAs4", "space_group": "P-43m", "property": "a dopant's or impurity's charge states, levels and formation energy", "of": {"defect": "Pd on Ga's site"}, "series": ["Guests on Ga's site in Ga3AlAs4 (P-43m)", "Pd on Ga's site in different crystals"], "results": {"r²SCAN": {"method": {"name": "r²SCAN supercell at one k-point, searched from several starting structures in PBEsol, corrected for its size, and set against HSE06's band edges, with the energies of the states that are stable or nearly so from a larger supercell of 96 atoms at four k-points", "program": "VASP 6.6.1 for the supercells and the alignment of the band edges, and our DFT code for the host's permittivities, gap in HSE06 and competing phases, with our own scripts for the search, the relaxations and the size correction", "known_error": "As it's run here, against 33 measured levels of 4d and 5d metals on a site (21 in Si or Ge), this method was 0.18 eV off on average, or 14% of the gap (35% at worst), and mostly too high, where guessing mid-gap is 26% off. Any that it didn't find in the gap (5) count as at its edge. That passed our mark. The tests of the method as it's run here weren't blind: the calculation, and our rules for which values count, were refined after results on those cases had been seen, though nothing was fitted to them. Localised holes have come out as much as 0.8 eV too deep, which for Zn in Ga₂O₃ was 108% of the measured depth. Formation energies were checked only for 8 interstitial 3d metals in Si, and were 0.43 eV (16%) from measured ones on average, and mostly too low.", "formation_energies": "They are VASP's, all raised by 0.01 eV, which is our DFT code's difference from it on single points at a charge of −1, each with its own elements. That is because VASP's PAW files here are lighter."}, "values": {"host_band_gap_in_HSE06_eV": 1.67, "stable_charges": [1, 0, -1, -2], "transition_levels": [{"charges": "+1/0", "above_valence_band_eV": 0.33, "below_conduction_band_eV": 1.34}, {"charges": "0/-1", "above_valence_band_eV": 0.69, "below_conduction_band_eV": 0.98}, {"charges": "-1/-2", "above_valence_band_eV": null, "below_conduction_band_eV": null}], "formation_energy_with_fermi_level_at_valence_band_top_eV": {"+2": 2.3, "+1": 1.86, "0": 2.19, "-1": 2.88, "-2": 4.06, "-3": 5.88}, "formation_energy_with_fermi_level_in_mid_gap_eV": 2.05, "growth_for_these_energies": {"favours_the_defect": "most", "chemical_potentials_from_elements_at_0_K_eV": {"Pd": -0.75, "Ga": -0.76}, "in_equilibrium_with": ["solid PdAs₂ from the Materials Project", "solid GaAs from the Materials Project", "solid AlAs from the Materials Project", "solid PdAl from the Materials Project"]}, "unpaired_electrons": {"+1": 2, "0": null, "-1": null, "-2": 1}, "capture_of_a_carrier": {"check_of_the_relaxation_energy": {"method": "r²SCAN in VASP, on its own structures, corrected for each cell's size", "in_the_first_supercell_at_one_k_point_eV": 0.17, "in_96_atoms_with_four_k_points_eV": 0.09, "note": "If the defect's level is nearly degenerate, those four can hide a real Jahn–Teller distortion, and that cell's value may itself be too low."}, "doubt": "In r²SCAN a larger supercell with four k-points makes the relaxation energy 47% lower. If the defect's level is nearly degenerate, those four can hide a real Jahn–Teller distortion, and that cell's value may itself be too low. Neither cell's value is known to be right. This capture's own is the first cell's, so it and the distance, Huang–Rhys factor, barrier and emission that go with it can't be trusted. The zero-phonon line doesn't depend on it.", "charge_before": 0, "captures": "electron", "zero_phonon_line_eV": 0.98, "relaxation_energy_eV": 0.17, "mean_phonon_energy_meV": 23, "huang_rhys_factor": null, "classical_barrier_to_nonradiative_capture_eV": null, "emission_peak_if_radiative_eV": null, "emission_width_at_300_K_eV": null}}, "bader_charges": {"method": "Bader's partition of r²SCAN's density in our DFT code, on VASP's structures and spins, in units of e. They are usually much smaller than formal charges.", "by_the_cell's_charge": {"+1": {"guest": -0.05, "atom_that_it_replaces": 0.77, "nearest_neighbours": [{"element": "As", "count": 4, "mean_charge": -0.82, "in_the_perfect_crystal": -1.1}]}, "0": {"guest": -0.07, "atom_that_it_replaces": 0.77, "nearest_neighbours": [{"element": "As", "count": 4, "mean_charge": -0.89, "in_the_perfect_crystal": -1.1}]}, "−1": {"guest": -0.09, "atom_that_it_replaces": 0.77, "nearest_neighbours": [{"element": "As", "count": 4, "mean_charge": -0.96, "in_the_perfect_crystal": -1.1}]}}}, "second_code": {"method": "Our DFT code repeated the stable states in r²SCAN as single points on VASP's structures and spins, with its own PAW files and its own energies of the elements. It then searched each for a lower electronic state, with the spin free and the atoms held. The structures, the band edges, any change in a larger supercell and any hydrogen-like estimate are taken from the first calculation, so those aren't checked. For a localised carrier only the closed shell at its structure was repeated, since its energy is taken from that.", "levels_above_valence_band": {"(+1/0)": {"VASP_eV": 0.33, "dft_eV": 0.33, "difference_as_percent_of_the_gap": -0.1}, "(0/−1)": {"VASP_eV": 0.69, "dft_eV": 0.68, "difference_as_percent_of_the_gap": -0.5}}, "formation_energy_from_the_elements_in_mid_gap": {"VASP_eV": 2.05, "dft_eV": 2.06, "difference_as_percent": 0.4}, "search_by_charge": {"+1": "It found no state more than 0.05 eV lower.", "0": "It found no state more than 0.05 eV lower.", "−1": "It found no state more than 0.05 eV lower."}}}, "HSE06": {"method": {"name": "HSE06 supercell at one k-point, with the atoms relaxed from where r²SCAN left them after a search in PBEsol, and corrected for its size, with r²SCAN's changes of energy in a larger supercell of 96 atoms at four k-points", "program": "Our DFT code, after the semilocal runs in VASP 6.6.1, with our own scripts for the search, the relaxations and the size correction", "known_error": "As it's run here, against 33 measured levels of 4d and 5d metals on a site (21 in Si or Ge), this method was 0.12 eV off on average, or 10% of the gap (32% at worst), and mostly too high, where guessing mid-gap is 26% off. Any that it didn't find in the gap (6) count as at its edge. That passed our mark. The tests of the method as it's run here weren't blind: the calculation, and our rules for which values count, were refined after results on those cases had been seen, though nothing was fitted to them. It usually binds a localised hole less deeply than the study in r²SCAN does."}, "values": {"host_band_gap_eV": 1.67, "stable_charges": [1, 0, -1, -2], "transition_levels": [{"charges": "+1/0", "above_valence_band_eV": 0.24, "below_conduction_band_eV": 1.44}, {"charges": "0/-1", "above_valence_band_eV": 0.64, "below_conduction_band_eV": 1.03}, {"charges": "-1/-2", "above_valence_band_eV": 1.14, "below_conduction_band_eV": 0.53}], "capture_of_a_carrier": {"check_of_the_relaxation_energy": {"method": "r²SCAN in VASP, on its own structures, corrected for each cell's size", "in_the_first_supercell_at_one_k_point_eV": 0.17, "in_96_atoms_with_four_k_points_eV": 0.09, "note": "If the defect's level is nearly degenerate, those four can hide a real Jahn–Teller distortion, and that cell's value may itself be too low."}, "doubt": "In r²SCAN a larger supercell with four k-points makes the relaxation energy 47% lower. If the defect's level is nearly degenerate, those four can hide a real Jahn–Teller distortion, and that cell's value may itself be too low. Neither cell's value is known to be right. This capture's own is the first cell's, so it and the distance, Huang–Rhys factor, barrier and emission that go with it can't be trusted. The zero-phonon line doesn't depend on it.", "charge_before": 0, "captures": "electron", "zero_phonon_line_eV": 1.03, "relaxation_energy_eV": 0.17, "mean_phonon_energy_meV": 23, "huang_rhys_factor": null, "classical_barrier_to_nonradiative_capture_eV": null, "emission_peak_if_radiative_eV": null, "emission_width_at_300_K_eV": null}}}, "DD-RSH-CAM": {"method": {"name": "DD-RSH-CAM supercell at one k-point, with the atoms relaxed from where r²SCAN left them after a search in PBEsol, and corrected for its size, with r²SCAN's changes of energy in a larger supercell of 96 atoms at four k-points", "program": "Our DFT code, after the semilocal runs in VASP 6.6.1, with our own scripts for the search, the relaxations and the size correction", "known_error": "As it's run here, against 31 measured levels of 4d and 5d metals on a site (21 in Si or Ge), this method was 0.17 eV off on average, or 13% of the gap (32% at worst), and mostly too high, where guessing mid-gap is 25% off. Any that it didn't find in the gap (6) count as at its edge. That passed our mark. It gave no value for 2 more. The tests of the method as it's run here weren't blind: the calculation, and our rules for which values count, were refined after results on those cases had been seen, though nothing was fitted to them. Localised holes have come out over 1 eV too deep, which for Li in MgO is over 150% of the measured depth."}, "values": {"host_band_gap_eV": 1.89, "stable_charges": [1, 0, -1, -2], "transition_levels": [{"charges": "+1/0", "above_valence_band_eV": 0.26, "below_conduction_band_eV": 1.63}, {"charges": "0/-1", "above_valence_band_eV": 0.66, "below_conduction_band_eV": 1.23}, {"charges": "-1/-2", "above_valence_band_eV": 1.2, "below_conduction_band_eV": 0.69}], "capture_of_a_carrier": {"charge_before": -2, "captures": "hole", "zero_phonon_line_eV": 1.2, "relaxation_energy_eV": 0.19, "mean_phonon_energy_meV": 21, "huang_rhys_factor": 8.9, "classical_barrier_to_nonradiative_capture_eV": 1.34, "emission_peak_if_radiative_eV": 1.01, "emission_width_at_300_K_eV": 0.24}}}}, "agreement": "The functionals r²SCAN, HSE06 and DD-RSH-CAM agree that this defect can turn positive (a donor level) or negative (an acceptor level), and that it is stable at a charge of +1, 0, −1 and −2. A level counts here however deep it is, and needn't dope the crystal. Of the levels that can be compared, (+1/0) differs most: r²SCAN, HSE06 and DD-RSH-CAM put it 20%, 14% and 14% of the way up their gaps, and differ by 6% of the gap. Levels that aren't settled in r²SCAN are left out of this comparison, and may differ more. These results aren't independent: the hybrids start from r²SCAN's structures and spins, or from each other's, and try no other charge, and r²SCAN takes HSE06's band edges.", "formation_energy_from_the_elements_in_mid_gap": {"about": "The guest comes from its element at 0 K, and any atom that it replaces returns to its own, so no compound limits their chemical potentials. The Fermi level is in the middle of HSE06's gap, and each method has its own lowest charge there. The elements have r²SCAN's structures and magnetic orders in each method, but for weak moments and moves worth under 0.05 eV, and any change that r²SCAN found in a larger supercell is added in each. Unless it's noted otherwise, the r²SCAN and rev-vdW-DF2 values are VASP's, shifted by our DFT code's difference from it on single points in r²SCAN. The HSE06 value comes from the same code and supercells as its levels, with no dispersion forces. The rev-vdW-DF2 value comes from single points in VASP on r²SCAN's structures and spins, at each charge within 0.5 eV of the lowest in r²SCAN. HSE06's and rev-vdW-DF2's formation energies haven't been checked against measurements. HSE06's value rests on elemental Pd, and a hybrid is poorly suited to a metal with partly filled d bands.", "r²SCAN": {"program": "VASP, shifted towards our DFT code", "charge": -1, "energy_eV": 2.06}, "HSE06": {"program": "our DFT code", "charge": -1, "energy_eV": 1.9, "by_charge_with_fermi_level_at_valence_band_top_eV": {"+1": 1.86, "0": 2.09, "−1": 2.74, "−2": 3.88}}, "rev-vdW-DF2": {"program": "VASP, shifted towards our DFT code", "charge": -1, "energy_eV": 1.92}, "agreement": {"on_the_sign": "they agree", "spread_eV": 0.16, "spread_as_percent_of_the_mean_size": 8}}, "explaining_quantities": {"about": "These are for the first supercell, and the charges that came out stable, except those whose energy is only an estimate. Each functional relaxes from the last one's structure, and stops once it's predicted to gain under 8 meV more (16 in r²SCAN, after its first step), so distances may be a few hundredths of an Å off its own minimum, or still the last one's. One k-point can split bonds that should be equal, by as much as 6% for a soft centre in a narrow gap, and so a splitting of that size doesn't show a real distortion. A guest's move off its site may be false too. Orbitals are Kohn–Sham ones at the supercell's one k-point, which misses the band edges, and count from that functional's own valence-band top with no correction for the cell's charge, so they aren't transition levels. The nearest atoms needn't all be bonded.", "host_band_edges_on_r²SCAN's_structure_with_the_mean_potentials_aligned": {"r²SCAN": {"valence_band_top_eV": 0.0, "conduction_band_bottom_eV": 1.28}, "HSE06": {"valence_band_top_eV": -0.18, "conduction_band_bottom_eV": 1.49}}, "host_static_permittivity_in_r²SCAN_principal_values": [12.6, 12.6, 12.6], "r²SCAN": {"moments_and_shares": "within VASP's atomic spheres", "nearest_atoms_of_the_replaced_atom_Å": {"As": [2.46, 2.46, 2.46, 2.46]}, "by_charge": {"+1": {"nearest_atoms_Å": {"As": [2.45, 2.46, 2.46, 2.46]}, "guest_off_its_site_Å": 0.01, "largest_move_of_a_host_atom_Å": 0.09, "the_cell's_moment_μB": 2, "moment_on_the_guest_μB": 0.48, "highest_filled_orbital": {"eV": -0.21, "percent_on_the_guest": 28}, "lowest_empty_orbital": {"eV": 0.08, "percent_on_the_guest": 35}}, "0": {"is_settled": false, "nearest_atoms_Å": {"As": [2.41, 2.41, 2.5, 2.49]}, "guest_off_its_site_Å": 0.24, "largest_move_of_a_host_atom_Å": 0.21, "the_cell's_moment_μB": 1, "moment_on_the_guest_μB": 0.29, "highest_filled_orbital": {"eV": -0.01, "percent_on_the_guest": 32}, "lowest_empty_orbital": {"eV": 0.41, "percent_on_the_guest": 41}}, "-1": {"is_settled": false, "nearest_atoms_Å": {"As": [2.44, 2.44, 2.48, 2.48]}, "guest_off_its_site_Å": 0.16, "largest_move_of_a_host_atom_Å": 0.11, "the_cell's_moment_μB": 2, "moment_on_the_guest_μB": 0.65, "highest_filled_orbital": {"eV": 0.29, "percent_on_the_guest": 41}, "lowest_empty_orbital": {"eV": 0.76, "percent_on_the_guest": 47}}, "-2": {"nearest_atoms_Å": {"As": [2.43, 2.44, 2.44, 2.46]}, "guest_off_its_site_Å": 0.07, "largest_move_of_a_host_atom_Å": 0.1, "percent_of_the_trapped_carrier_on_the_guest": 54}}}, "HSE06": {"moments_and_shares": "Hirshfeld's and Voronoi's, in our DFT code", "nearest_atoms_of_the_replaced_atom_Å": {"As": [2.46, 2.46, 2.46, 2.46]}, "by_charge": {"+1": {"no_atom_moved_in_this_functional": true, "nearest_atoms_Å": {"As": [2.45, 2.46, 2.46, 2.46]}, "guest_off_its_site_Å": 0.01, "largest_move_of_a_host_atom_Å": 0.09, "the_cell's_moment_μB": 2, "moment_on_the_guest_μB": 0.52, "highest_filled_orbital": {"eV": -0.31, "percent_on_the_guest": 15}, "lowest_empty_orbital": {"eV": 0.39, "percent_on_the_guest": 24}}, "0": {"nearest_atoms_Å": {"As": [2.4, 2.41, 2.49, 2.49]}, "guest_off_its_site_Å": 0.26, "largest_move_of_a_host_atom_Å": 0.23, "the_cell's_moment_μB": 1, "moment_on_the_guest_μB": 0.31, "highest_filled_orbital": {"eV": -0.12, "percent_on_the_guest": 18}, "lowest_empty_orbital": {"eV": 0.76, "percent_on_the_guest": 28}}, "-1": {"no_atom_moved_in_this_functional": true, "nearest_atoms_Å": {"As": [2.44, 2.44, 2.48, 2.48]}, "guest_off_its_site_Å": 0.16, "largest_move_of_a_host_atom_Å": 0.11, "the_cell's_moment_μB": 2, "moment_on_the_guest_μB": 0.73, "highest_filled_orbital": {"eV": 0.17, "percent_on_the_guest": 22}, "lowest_empty_orbital": {"eV": 1.16, "percent_on_the_guest": 33}}, "-2": {"nearest_atoms_Å": {"As": [2.44, 2.44, 2.45, 2.45]}, "guest_off_its_site_Å": 0.0, "largest_move_of_a_host_atom_Å": 0.1, "the_cell's_moment_μB": 1, "moment_on_the_guest_μB": 0.43, "highest_filled_orbital": {"eV": 0.51, "percent_on_the_guest": 29}, "lowest_empty_orbital": {"eV": 1.56, "percent_on_the_guest": 37}}}}, "DD-RSH-CAM": {"moments_and_shares": "Hirshfeld's and Voronoi's, in our DFT code", "nearest_atoms_of_the_replaced_atom_Å": {"As": [2.46, 2.46, 2.46, 2.46]}, "by_charge": {"+1": {"nearest_atoms_Å": {"As": [2.44, 2.44, 2.44, 2.44]}, "guest_off_its_site_Å": 0.01, "largest_move_of_a_host_atom_Å": 0.11, "the_cell's_moment_μB": 2, "moment_on_the_guest_μB": 0.52, "highest_filled_orbital": {"eV": -0.31, "percent_on_the_guest": 13}, "lowest_empty_orbital": {"eV": 0.48, "percent_on_the_guest": 22}}, "0": {"nearest_atoms_Å": {"As": [2.4, 2.4, 2.48, 2.48]}, "guest_off_its_site_Å": 0.28, "largest_move_of_a_host_atom_Å": 0.24, "the_cell's_moment_μB": 1, "moment_on_the_guest_μB": 0.33, "highest_filled_orbital": {"eV": -0.13, "percent_on_the_guest": 15}, "lowest_empty_orbital": {"eV": 0.89, "percent_on_the_guest": 28}}, "-1": {"nearest_atoms_Å": {"As": [2.44, 2.44, 2.47, 2.47]}, "guest_off_its_site_Å": 0.18, "largest_move_of_a_host_atom_Å": 0.13, "the_cell's_moment_μB": 2, "moment_on_the_guest_μB": 0.78, "highest_filled_orbital": {"eV": 0.12, "percent_on_the_guest": 18}, "lowest_empty_orbital": {"eV": 1.33, "percent_on_the_guest": 34}}, "-2": {"nearest_atoms_Å": {"As": [2.44, 2.44, 2.45, 2.45]}, "guest_off_its_site_Å": 0.0, "largest_move_of_a_host_atom_Å": 0.1, "the_cell's_moment_μB": 1, "moment_on_the_guest_μB": 0.49, "highest_filled_orbital": {"eV": 0.47, "percent_on_the_guest": 25}, "lowest_empty_orbital": {"eV": 1.78, "percent_on_the_guest": 38}}}}}, "structure": {"host": {"relaxed_in": "r²SCAN", "relaxed_by": "our DFT code", "cell": {"a": 5.671}, "sites": [["Ga", "3c", 0, 0.5, 0.5], ["Al", "1a", 0, 0, 0], ["As", "4e", 0.2498, 0.2498, 0.2498]], "starting_structure": "an ordered model of a disordered alloy, made by putting other elements into a structure from the Materials Project or the Crystallography Open Database and relaxing it with the learned potential PET-OMat"}, "defect_in_r²SCAN": {"supercell_vectors_Å": [[-5.671, -5.671, 5.671], [-5.671, 5.671, 5.671], [-5.671, 0.0, -11.342]], "the_16_nearest_atoms_from_the_guest_by_charge_Å": {"+1": [["As", 1.46, 1.34, 1.45], ["As", -1.46, 1.34, -1.45], ["As", 1.46, -1.34, -1.45], ["As", -1.46, -1.35, 1.45], ["Al", 0.04, -2.79, 2.82], ["Al", -0.03, -2.79, -2.83], ["Ga", -2.82, -2.8, -0.03], ["Al", -0.01, 2.8, 2.83], ["Ga", 2.83, -2.8, 0.02], ["Ga", -2.84, 2.79, 0.01], ["Al", 0.02, 2.8, -2.84], ["Ga", 2.84, 2.79, -0.03], ["Ga", 2.9, -0.04, 2.88], ["Ga", -2.9, 0.02, 2.88], ["Ga", -2.89, -0.04, -2.89], ["Ga", 2.9, 0.02, -2.9]], "0, not settled": [["As", 1.54, -1.06, -1.53], ["As", -1.54, -1.05, 1.53], ["As", 1.39, 1.53, 1.4], ["As", -1.4, 1.53, -1.39], ["Al", 0.0, -2.52, -2.82], ["Al", -0.01, -2.52, 2.82], ["Ga", 2.83, -2.52, -0.01], ["Ga", -2.84, -2.52, 0.01], ["Ga", 2.86, 0.22, 2.86], ["Ga", -2.87, 0.22, -2.86], ["Ga", 2.8, 3.0, 0.0], ["Al", 0.0, 3.01, -2.8], ["Ga", -2.81, 3.0, 0.0], ["Al", -0.01, 3.01, 2.8], ["Ga", 2.95, 0.26, -2.95], ["Ga", -2.96, 0.26, 2.94]], "-1, not settled": [["As", 1.5, -1.22, -1.48], ["As", -1.5, -1.22, 1.48], ["As", -1.39, 1.53, -1.37], ["As", 1.38, 1.53, 1.38], ["Al", 0.03, -2.64, -2.82], ["Al", -0.03, -2.64, 2.82], ["Ga", -2.84, -2.66, 0.04], ["Ga", 2.84, -2.66, -0.04], ["Ga", -2.82, 0.17, -2.81], ["Ga", 2.83, 0.17, 2.81], ["Al", -0.01, 2.96, -2.8], ["Al", 0.01, 2.96, 2.81], ["Ga", 2.89, 0.14, -2.88], ["Ga", -2.89, 0.14, 2.88], ["Ga", 2.82, 2.96, 0.01], ["Ga", -2.82, 2.96, -0.01]], "-2": [["As", -1.49, -1.33, 1.38], ["As", -1.45, 1.36, -1.42], ["As", 1.38, -1.36, -1.5], ["As", 1.39, 1.45, 1.42], ["Ga", 2.77, -2.77, -0.11], ["Al", -0.1, -2.76, 2.79], ["Ga", 2.8, 0.09, 2.81], ["Ga", 2.78, 2.85, 0.03], ["Al", -0.06, 2.81, -2.82], ["Al", 0.01, 2.86, 2.8], ["Al", 0.0, -2.79, -2.87], ["Ga", -2.88, -2.79, 0.04], ["Ga", -2.85, 2.81, -0.06], ["Ga", 2.82, -0.03, -2.87], ["Ga", -2.9, -0.03, 2.81], ["Ga", -2.88, 0.07, -2.86]]}}}, "notes": {"on all the methods": ["Charges from +3 to −3 were calculated, in a supercell of 48 atoms whose images lie 9.8 Å apart. There, at one mean-value k-point, away from Γ, VASP relaxed 65 defect structures with PBEsol, and then, with r²SCAN, the best at each charge that the defect held. A relaxation stops, often at its first step in the second functional, once it is predicted to gain under 4 meV more in the first or 8 meV in the second (16 after its first step), and that gain is counted. One that runs out of steps may have up to 50 meV left. The size correction (after Kumagai and Oba) uses a static permittivity of 12.6. Of the structures in PBEsol, 40 began from random distortions, at charges of +2, +1, 0, −1, −2 and −3. Where PBEsol left other forms near the best there, the lowest few were relaxed in r²SCAN too. That stage found no clearly lower state that is counted.", "Only the nearest neighbours are listed, so longer bonds may be left out.", "Every value leaves out spin–orbit coupling, which in r²SCAN narrows the host's gap by 0.10 eV (8%).", "The host was relaxed with its symmetry kept. On a coarser k-mesh that both codes took, VASP's gap with the supercell's PAW files differs from our DFT code's in HSE06 by −0.017 eV (−1.0%), and in DD-RSH-CAM by −0.084 eV (−4.5%). The conduction-band bottom is set by our DFT code's gap, so depths below it from VASP's cells would change by as much against VASP's own.", "DD-RSH-CAM's share of exact exchange comes from the electronic permittivity in r²SCAN, and wasn't made self-consistent. Fitted to the screening in the random-phase approximation on r²SCAN's bands, its inverse range is 1.20 Å⁻¹.", "The search can still miss a lower structure. In 91 settled defects of a random sample, twelve further random starting structures at each charge that they held lowered the least energy at some Fermi level by over 0.1 eV in 11, in r²SCAN's first supercell. The median of those falls was 0.4 eV (17% of the gap), and the largest 1.9 eV. Counting unstable charges too, 27 of 424 states fell by over 0.1 eV. This record's values include no such further random structures.", "To scale any error here, 0.1 eV is 6% of this crystal's gap in HSE06. The tests and other runs of ours that the methods' notes cite mostly used earlier builds of the programs."], "on r²SCAN": ["Aligned by the mean electrostatic potential, HSE06's valence-band top lies 0.18 eV below r²SCAN's, and its conduction-band bottom 0.21 eV above r²SCAN's, whose gap is 1.28 eV with the supercell's settings. Unless it is said below, a deep level stays put while those edges move, so its depth changes by that edge's shift.", "With r²SCAN, VASP also relaxed the states that are stable or nearly so in a larger supercell, of 96 atoms whose images lie 13.9 Å apart, and corrected them likewise. That changed their energies by −0.41 eV at +1, −0.13 eV at 0, −0.08 eV at −1, −0.05 eV at −2, −0.12 eV at −2 with the hole trapped and −0.02 eV at −3. In that cell they and the perfect crystal were last relaxed with four k-points in place of one, which by itself changed their energies by up to 0.07 eV, except that a state with a trapped or a widely spread carrier kept one, and takes that change from a state without it. The results include those changes, while the structures and the relaxation that follows a capture are the first cell's. Any other charge takes the change of the nearest one that was repeated without a trapped carrier. Counting from the valence-band top, the first cell alone gave (+1/0) at 0.05 eV; (0/−1) at 0.64 eV; (−1/−2) unsettled at 1.21 eV. A still larger cell might move (+1/0) by up to as much again, either way.", "The level (−1/−2) isn't settled, since if the localised hole comes out too deep, it comes out too near the valence band. The crossing (−1/−3) doesn't depend on that, and lies 1.50 eV above the valence-band top.", "At a charge of −1, with two unpaired electrons and 49% of the atoms' spin on one Pd, it has 4 As at 2.44 to 2.48 Å, where Ga had 4 As at 2.46 Å. At a charge of 0, with one unpaired electron and 43% of the atoms' spin on one Pd, it has 4 As at 2.41 to 2.50 Å, where Ga had 4 As at 2.46 Å. At a charge of +1, with two unpaired electrons and 38% of the atoms' spin on one Pd, it has 4 As at 2.46 Å, where Ga had 4 As at 2.46 Å. At a charge of −3, it has 4 As at 2.42 Å, where Ga had 4 As at 2.46 Å. At a charge of −2 the defect has the localised hole. 54% of its orbital is on one Pd, with 16% in all on two As nearby. The Pd's 4 bonds to As, of 2.42 Å, lengthen by between 0.00 and 0.03 Å.", "These energies put the crystal 3 meV per atom above its competing phases of other formulas, which is within the functional's error, so it is taken as level with them, which narrows the chemical potentials' range or fixes them.", "At a charge of 0 the defect can capture an electron from the conduction-band bottom, which frees 0.98 eV. The atoms then move, by 3.0 amu^½ Å in mass-weighted distance, and give 0.17 eV to phonons. Of that relaxation, 0.03 eV is the correction for the cell's size, mostly for the ions' polarisation beyond it. The motion and its forces are only those within the cell. By the forces that set off that motion, the phonons' mean energy is 23 meV. Any error in HSE06's gap passes into these energies. This isn't the light of a transition within Pd's own d or f shells, which wasn't calculated. In our tests of an earlier version of this method in GaN, emission peaks were 0.15 to 0.9 eV too low, or 4 to 26% of its gap. In r²SCAN a larger supercell with four k-points makes the relaxation energy 47% lower. If the defect's level is nearly degenerate, those four can hide a real Jahn–Teller distortion, and that cell's value may itself be too low. Neither cell's value is known to be right. This capture's own is the first cell's, so it and the distance, Huang–Rhys factor, barrier and emission that go with it can't be trusted. The zero-phonon line doesn't depend on it.", "Where Pd has a partly filled d or f shell, its levels are less sure, since r²SCAN misplaces such a shell. The spin isn't settled, since in the first supercell, with three unpaired electrons the charge of 0 lies only about 0.01 eV higher than with one; and with no unpaired electrons the charge of −1 lies only about 0.02 eV higher than with two.", "These numbers aren't settled, and are only for information. With the Fermi level at the valence-band top, the formation energy came out at 3.14 eV at a charge of +3. Counted from the valence-band top, the runs put the level (−1/−2) at 1.17 eV.", "At a charge of +2, where it isn't stable, the last carriers may be the band's own, which only so small a cell holds near the defect.", "The chemical potentials rest on energies at 0 K in r²SCAN, by our DFT code, of the elements, the host and any competing phases, each relaxed within its symmetry and searched for lower magnetic states in small cells. Those phases were picked from lists of known and predicted crystals by earlier calculations and learned potentials' estimates, so one may have been missed. Unmeasured cells that seem to be only the host with a little of the guest weren't counted."], "on HSE06": ["Our DFT code then relaxed the perfect cell and ten of the defect's structures in HSE06, on the same lattice. The perfect cell's atoms hardly moved. The valence-band top and the gap of 1.67 eV are HSE06's by our DFT code for the crystal's own cell, whose atoms were relaxed likewise, but on a k-mesh and with its symmetry kept. That hardly changed the gap.", "At each structure's end our DFT code searched for a lower electronic state, with the net spin free. The atoms were held in that search, so it can miss a state that is lower only once they have moved. For the states that count it found none more than 0.03 eV lower.", "With r²SCAN, VASP also relaxed the states that are stable or nearly so in a larger supercell, of 96 atoms whose images lie 13.9 Å apart, and corrected them likewise. That changed their energies by −0.41 eV at +1, −0.13 eV at 0, −0.08 eV at −1, −0.12 eV at −2 and −0.02 eV at −3. In that cell they and the perfect crystal were last relaxed with four k-points in place of one, which by itself changed their energies by up to 0.07 eV, except that a state with a trapped or a widely spread carrier kept one, and takes that change from a state without it. HSE06 wasn't run in that cell, and its energies at those charges are given the same changes. A still larger cell might move a level by up to as much again, either way. Any other charge takes the change of the nearest one that was repeated without a trapped carrier. Where its own hole is spread and not trapped, that state takes the change of the one without it.", "As the Fermi level rises through the gap, the defect's charge goes from +1 to 0, then −1, then −2. (+1/0) lies 0.24 eV above the valence-band top and 1.44 eV below the conduction-band bottom. (0/−1) lies 0.64 eV above the valence-band top and 1.03 eV below the conduction-band bottom. (−1/−2) lies 1.14 eV above the valence-band top and 0.53 eV below the conduction-band bottom.", "Counting from the valence-band top, the study from r²SCAN's energies, in the same gap, has (+1/0) at 0.33 eV; (0/−1) at 0.69 eV; (−1/−2) unsettled at 1.17 eV. That study's energy at a charge of −2 isn't plain r²SCAN's, whose self-interaction tends to spread a carrier. The trapped hole's energy is taken from its orbital, as calculated in the same structure without that carrier.", "At a charge of −1, with two unpaired electrons and 37% of the atoms' spin on one Pd, it has 4 As at 2.44 to 2.48 Å, where Ga had 4 As at 2.46 Å. At a charge of 0, with one unpaired electron and 64% of the atoms' spin on one Pd and two As, it has 4 As at 2.40 to 2.49 Å, where Ga had 4 As at 2.46 Å, and lies 0.3 Å off the site. At a charge of −2, with one unpaired electron and 43% of the atoms' spin on one Pd, it has 4 As at 2.44 Å, where Ga had 4 As at 2.46 Å. At a charge of +1, with two unpaired electrons and 58% of the atoms' spin on one Pd and three As, it has 4 As at 2.46 Å, where Ga had 4 As at 2.46 Å.", "The defect's own relaxation in HSE06 gained 0.01 eV at +3, 0.01 eV at +2, 0.00 eV at +1, 0.01 eV at 0, 0.00 eV at −1, 0.00 eV at −2 and 0.00 eV at −3. With self-interaction taken out, the study in r²SCAN traps a hole 1.82 eV from the valence-band top, at a charge of −2. Methods can differ by half an eV or more on such a carrier, even on one structure.", "At a charge of 0 the defect can capture an electron from the conduction-band bottom, which frees 1.03 eV. The atoms then move, by 3.2 amu^½ Å in mass-weighted distance, and give 0.17 eV to phonons. Of that relaxation, 0.03 eV is the correction for the cell's size, mostly for the ions' polarisation beyond it. The motion and its forces are only those within the cell. By the forces that set off that motion, the phonons' mean energy is 23 meV. Any error in HSE06's gap passes into these energies. This isn't the light of a transition within Pd's own d or f shells, which wasn't calculated. This hybrid's light, as it's calculated here, wasn't checked against measurement. In r²SCAN a larger supercell with four k-points makes the relaxation energy 47% lower. If the defect's level is nearly degenerate, those four can hide a real Jahn–Teller distortion, and that cell's value may itself be too low. Neither cell's value is known to be right. This capture's own is the first cell's, so it and the distance, Huang–Rhys factor, barrier and emission that go with it can't be trusted. The zero-phonon line doesn't depend on it.", "Where Pd has a partly filled d or f shell, its levels are less sure, since its starting structures and spins come from semilocal functionals, and a hybrid too can misplace such a shell."], "on DD-RSH-CAM": ["Our DFT code then relaxed the perfect cell and ten of the defect's structures in DD-RSH-CAM, on the same lattice. The perfect cell's atoms moved by up to 0.01 Å, which gained 0.01 eV, and the defect's structures were given the same moves beforehand. The valence-band top and the gap of 1.89 eV are DD-RSH-CAM's by our DFT code for the crystal's own cell, whose atoms were relaxed likewise, but on a k-mesh and with its symmetry kept. That widened the gap by 0.01 eV. DD-RSH-CAM's share of exact exchange falls from 100% at short range to 9% at long range, which is the inverse of the crystal's electronic permittivity, and is half way between at 0.4 Å.", "At each structure's end our DFT code searched for a lower electronic state, with the net spin free. The atoms were held in that search, so it can miss a state that is lower only once they have moved. For the states that count it found none more than 0.03 eV lower.", "With r²SCAN, VASP also relaxed the states that are stable or nearly so in a larger supercell, of 96 atoms whose images lie 13.9 Å apart, and corrected them likewise. That changed their energies by −0.41 eV at +1, −0.13 eV at 0, −0.08 eV at −1, −0.12 eV at −2 and −0.02 eV at −3. In that cell they and the perfect crystal were last relaxed with four k-points in place of one, which by itself changed their energies by up to 0.07 eV, except that a state with a trapped or a widely spread carrier kept one, and takes that change from a state without it. DD-RSH-CAM wasn't run in that cell, and its energies at those charges are given the same changes. A still larger cell might move a level by up to as much again, either way. Any other charge takes the change of the nearest one that was repeated without a trapped carrier. Where its own hole is spread and not trapped, that state takes the change of the one without it.", "As the Fermi level rises through the gap, the defect's charge goes from +1 to 0, then −1, then −2. (+1/0) lies 0.26 eV above the valence-band top and 1.63 eV below the conduction-band bottom. (0/−1) lies 0.66 eV above the valence-band top and 1.23 eV below the conduction-band bottom. (−1/−2) lies 1.20 eV above the valence-band top and 0.69 eV below the conduction-band bottom.", "Counting from the valence-band top, the study from r²SCAN's energies, in HSE06's gap of 1.7 eV, has (+1/0) at 0.33 eV; (0/−1) at 0.69 eV; (−1/−2) unsettled at 1.17 eV. That puts (+1/0) 1.34 eV and (0/−1) 0.98 eV below HSE06's conduction-band bottom. That study's energy at a charge of −2 isn't plain r²SCAN's, whose self-interaction tends to spread a carrier. The trapped hole's energy is taken from its orbital, as calculated in the same structure without that carrier.", "At a charge of −1, with two unpaired electrons and 39% of the atoms' spin on one Pd, it has 4 As at 2.44 to 2.47 Å, where Ga had 4 As at 2.46 Å. At a charge of 0, with one unpaired electron and 66% of the atoms' spin on one Pd and two As, it has 4 As at 2.40 to 2.48 Å, where Ga had 4 As at 2.46 Å, and lies 0.3 Å off the site. At a charge of −2, with one unpaired electron and 48% of the atoms' spin on one Pd, it has 4 As at 2.44 Å, where Ga had 4 As at 2.46 Å. At a charge of +1, with two unpaired electrons and 58% of the atoms' spin on one Pd and three As, it has 4 As at 2.44 Å, where Ga had 4 As at 2.46 Å.", "The defect's own relaxation in DD-RSH-CAM gained 0.01 eV at +3, 0.01 eV at +2, 0.00 eV at +1, 0.01 eV at 0, 0.01 eV at −1, 0.00 eV at −2 and 0.01 eV at −3. With self-interaction taken out, the study in r²SCAN traps a hole 1.82 eV from the valence-band top, at a charge of −2. Methods can differ by half an eV or more on such a carrier, even on one structure.", "At a charge of −2 the defect can capture a hole from the valence-band top, which frees 1.20 eV. The atoms then move, by 3.4 amu^½ Å in mass-weighted distance, and give 0.19 eV to phonons, so the emission peaks at 1.01 eV. Of that relaxation, 0.03 eV is the correction for the cell's size, mostly for the ions' polarisation beyond it. The motion and its forces are only those within the cell. By the forces that set off that motion, the phonons' mean energy is 21 meV, and so the Huang–Rhys factor is 8.9. That makes the band 0.15 eV wide at half its height in the cold, and 0.24 eV at 300 K. The two states' parabolas cross 1.3 eV up, which is the classical barrier to capture without light. Any error in DD-RSH-CAM's gap passes into these energies. Stiff modes rule the phonons' mean energy, so the Huang–Rhys factor is a lower bound. This isn't the light of a transition within Pd's own d or f shells, which wasn't calculated. This hybrid's light, as it's calculated here, wasn't checked against measurement. This capture's relaxation rests on one k-point in the first supercell, and has no usable check on more. ", "Where Pd has a partly filled d or f shell, its levels are less sure, since its starting structures and spins come from semilocal functionals, and a hybrid too can misplace such a shell."]}, "run_times": ["HSE06 single point, with a search for lower states, in our DFT code, 2 runs (48 atoms): 184 to 253 s each on 8 vCPUs (AMD EPYC).", "HSE06 relaxation, with a search for lower states, in our DFT code, 11 runs (48 atoms): 74 to 1,327 s each on 8 vCPUs (AMD EPYC, Intel Xeon).", "HSE06 band edges of the host in our DFT code, 2 runs (8 atoms): 12 s each on 16 vCPUs (AMD EPYC).", "HSE06 relaxation of the host's own cell in our DFT code (8 atoms): 14 s on 8 vCPUs (AMD EPYC).", "DD-RSH-CAM single point, with a search for lower states, in our DFT code, 2 runs (48 atoms): 190 to 1,900 s each on 8 vCPUs (AMD EPYC, Intel Xeon).", "DD-RSH-CAM relaxation, with a search for lower states, in our DFT code, 12 runs (48 atoms): 203 to 2,263 s each on 8 vCPUs (AMD EPYC, Intel Xeon).", "DD-RSH-CAM band edges of the host in our DFT code, 2 runs (8 atoms): 10 to 16 s each on 16 vCPUs (AMD EPYC, Intel Xeon).", "DD-RSH-CAM relaxation of the host's own cell in our DFT code (8 atoms): 29 s on 8 vCPUs (Intel Xeon).", "HSE06 single point of a reference in our DFT code, 2 runs (1 to 4 atoms): 12 to 24 s each on 8 vCPUs (AMD EPYC).", "r²SCAN single point, with a search for lower states, in our DFT code, 5 runs (48 atoms): 27 to 197 s each on 8 vCPUs (AMD EPYC, Intel Xeon).", "r²SCAN single point of a reference in our DFT code, 2 runs (1 to 4 atoms): 3 to 4 s each on 8 vCPUs (AMD EPYC)."]}